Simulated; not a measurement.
{"formula": "ScZnSn", "space_group": "P6_3/mmc", "property": "electron–phonon coupling and superconductivity", "method": {"name": "Harmonic phonons and their coupling to the electrons by linear response in r²SCAN, without spin–orbit coupling, and then the isotropic Eliashberg equations, with an assumed μ* of 0.13, the conventional value (arXiv:cond-mat/9604124), which we take at the phonons' root mean square energy", "program": "dft", "known_error": "In our tests on 39 superconductors it gave 0.3 to 5.5 times the measured transition temperature, and typically 1.3 times, on 20 its λ was typically 1.5 times the value inferred from experiment, and a few metals that hardly superconduct, or don't, got transitions of up to 12 K."}, "notes": ["The mesh of phonons stands for a supercell 13 Å wide. The electrons' smearing of 0.4 eV, with which the phonons were calculated, can hide a weak charge-density wave. For the sums over the Fermi surface, the phonons and their coupling were interpolated onto a much denser mesh.", "A transition temperature of zero means that none was found down to 0.1 K."], "caution": "Some of these results are doubtful; see the notes after them.", "values": {"electron_phonon_coupling_lambda": 0.12, "lambda_by_the_element_that_moves": {"Sc": 0.04, "Zn": 0.04, "Sn": 0.04}, "three_lowest_branches_share_of_lambda_percent": 13, "most_strongly_coupled_share_of_the_zone_that_gives_half_of_lambda_percent": 39, "superconducting_temperature_K": 0.0, "superconducting_temperature_at_other_mu_star_K": {"0.10": 0, "0.16": 0}, "superconducting_temperature_anisotropic_K": 0.0, "sommerfeld_coefficient_with_phonon_enhancement_mJ_per_K2_per_mol_of_formula_units": 1.4, "states_of_both_spins_at_fermi_level_per_eV_per_atom": 0.17, "plasma_energy_eV": 2.3, "root_mean_square_fermi_speed_1e6_m_per_s": 0.5, "coupling_weighted_logarithmic_mean_phonon_energy_meV": 16, "coupling_weighted_root_mean_square_phonon_energy_meV": 19, "lambda_times_mean_square_phonon_energy_meV2": 43, "phonon_energy_below_which_half_of_lambda_lies_meV": 19, "highest_phonon_energy_meV": 30}, "structure": {"cell": {"a": 4.362, "c": 14.997}, "sites": [["Sc", "2a", 0, 0, 0], ["Sc", "2b", 0, 0, 0.25], ["Zn", "4f", "1/3", "2/3", 0.1631], ["Sn", "4f", "1/3", "2/3", 0.6102]], "relaxed_in": "r²SCAN", "starting_structure": "a calculated one from the Open Quantum Materials Database"}, "ground_state": {"method": "r²SCAN", "program": "dft", "energy_above_hull_meV_per_atom": 0, "magnetic_order": "none"}, "notes_on_the_results": {"notes": ["The density of states is averaged over much less than 0.1 eV, and a mean over that range differs from it.", "With an eighth of the points on the mesh for the Fermi surface, λ comes out within 1%. The full mesh's density of states is within 3% of the converged one. The phonons' own mesh wasn't refined. The phonons were calculated directly at none of the wavevectors that would double the primitive cell, so an instability there could be missed."]}, "run_times": {"this_property": ["r²SCAN single point, 2 runs (12 atoms): 14 s (54 k-points) and 30 s (576 k-points) on 4 vCPUs (Intel Xeon).", "r²SCAN relaxation (12 atoms, 243 k-points, 3 steps): 9 s on 16 vCPUs (Intel Xeon).", "r²SCAN DFPT electron–phonon coupling with its ground state, Boltzmann resistivity and Eliashberg equations (12 atoms, 243 k-points, 9-point q-mesh, 4,608-point fine k- and q-mesh): 58 min on 60 vCPUs (Intel Xeon).", "Together these used 58 vCPU-hours."]}}